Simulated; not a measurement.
{"formula": "Mg4Se3S", "space_group": "R3m", "property": "effective masses", "method": {"name": "r²SCAN+rVV10 without spin–orbit coupling or phonons, as the bare bands' conductivity masses, averaged over each edge's carriers at 300 K", "program": "The DFT code and BoltzTraP2 26.3.1", "known_error": "In our tests against HSE06 with spin–orbit coupling, r²SCAN's mean masses were 8% off for the electrons of 12 semiconductors and 13% off for the holes of nine, which were mostly too light."}, "notes": ["A carrier's mass is the harmonic mean over directions.", "The distance to the next band is the least at one k-point, among the states within 0.1 eV of the edge.", "Spin–orbit coupling splits a degenerate valence top, and can make the holes' density-of-states mass lighter.", "The remaining notes are on the crystal's structure and ground state.", "The gap in r²SCAN+rVV10 is typically 20 to 30% too narrow, by our tests."], "caution": "The crystal's structure or ground state is in some doubt; see the notes after the results.", "values": {"electron_mass_mₑ": 0.24, "electron_masses_by_direction_mₑ": {"in the ab plane": 0.24, "along c": 0.23}, "electron_density_of_states_mass_mₑ": 0.23, "effective_density_of_conduction_states_at_300_K_per_cm3": 2.8e+18, "conduction_bottom_at": "Γ", "distance_to_the_next_conduction_band_eV": 1.29, "hole_mass_mₑ": 2.0, "hole_masses_by_direction_mₑ": {"in the ab plane": 1.3, "along c": 36}, "hole_density_of_states_mass_mₑ": 3.8, "effective_density_of_valence_states_at_300_K_per_cm3": 1.9e+20, "valence_top_at": "Γ", "distance_to_the_next_valence_band_eV": 0.0}, "structure": {"cell": {"a": 4.14, "c": 40.621}, "sites": [["Mg", "3a", 0, 0, 0], ["Mg", "3a", 0, 0, 0.2483], ["Mg", "3a", 0, 0, 0.4965], ["Mg", "3a", 0, 0, 0.7447], ["Se", "3a", 0, 0, 0.1851], ["Se", "3a", 0, 0, 0.4334], ["Se", "3a", 0, 0, 0.9368], ["S", "3a", 0, 0, 0.6845]], "relaxed_in": "r²SCAN+rVV10", "starting_structure": "a calculated one from the Materials Project"}, "ground_state": {"method": "r²SCAN+rVV10", "program": "dft", "energy_above_hull_meV_per_atom": 39, "magnetic_order": "none"}, "notes_on_the_results": {"notes": ["Two bands meet at the valence top.", "The remaining notes are on the crystal's structure and ground state.", "Another structure of this formula, one from Alexandria in space group Pmn2_1, lies 11 meV per atom below the crystal."]}, "run_times": {"this_property": ["r²SCAN+rVV10 single point with band energies, 2 runs (8 atoms, 64 k-points): 7 s (bands at 1 k-point) and 13 s (bands at 30 k-points) on 4 vCPUs (AMD EPYC).", "r²SCAN+rVV10 single point with band energies, 5 runs (8 atoms, 64 k-points): from 8 s (bands at 320 k-points) to 19 s (bands at 250 k-points) on 16 vCPUs (AMD EPYC), summing to 60 s.", "BoltzTraP2, band interpolation and Boltzmann transport (8 atoms, 8 bands, 525 irreducible k-points): 14 s on 4 vCPUs (Intel Xeon).", "Together these used 18 vCPU-minutes."]}}